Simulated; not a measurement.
{"property": "formation energy and charge levels of a defect in a 2D semiconductor or insulator", "host": "monolayer antimonene (buckled honeycomb)", "formula": "Sb", "defect": "the atoms of O₂ on a site of Sb", "symbol": "O₂_Sb", "series": ["Groups on a site of Sb, in monolayer antimonene, with what is put in changing", "Monolayers with O₂ on the site of an atom, with the host changing"], "method": "Plane-wave PAW DFT in our DFT code, on a free-standing monolayer that repeats only in its plane, with no symmetry and no vibrations. r²SCAN+rVV10 made 107 rough relaxations in a cell of 24 sites at one k-point, from different sites, remade bonds, random moves and net spins, and from the lowest neutral shapes among 120 relaxations in a learned potential. The search had no starts from the learned potential PET-MAD. In 3,051 other cases its starts gave a neutral form over 0.1 eV (4% of a typical gap) below the other first starts' in 1.0%, and such a form of another defect in 2.4%. That test covered only neutral states. r²SCAN+rVV10 relaxed the lowest few at each charge in the main cell of 72 sites at Γ, and HSE06, which has no dispersion here, relaxed the lowest few of those, and each charge's shape at the next. r²SCAN+rVV10 also tried HSE06's lowest. rev-vdW-DF2 relaxed only r²SCAN+rVV10's lowest, or failing that HSE06's. Each of these three functionals has its own lattice, which is held. Forces were brought under 0.025 eV/Å. The charges from −2 to +2 were tried. The screened hybrid is a single point on HSE06's structure. It is r²SCAN with a share of exact exchange that follows the sheet's calculated screening, from 7% at short range to 100% at long range. Spin–orbit coupling is only in the values that name it, which are single points with any moment along the normal. Each listed charge's lowest state in the main cell was tested by our DFT code's search for lower electronic states. A charged cell is corrected to a lone defect by our own form of the dielectric-slab correction (after Komsa and others, Phys. Rev. X 4, 031044), with r²SCAN+rVV10's static polarisabilities and the far atoms' potentials.", "lab_check_and_known_error": "This kind missed its lab check for levels, sites and ionisation energies, and passed it for the type of doping. The levels were measured by tunnelling in Mo and W dichalcogenides on substrates, while these sheets are free, and are themselves uncertain by 0.1 to 0.35 eV. With spin–orbit shifts added, HSE06's one-electron levels missed 21 measured depths by 0.30 eV on average (14% of the gap, against a mark of 10%), mostly by being shallower, and ordered 87% of clearly different pairs rightly. Its charge transition levels missed 12 by 0.29 eV (15%), the screened hybrid's by 0.27 (14%), and both ordered only 55% rightly. HSE06 had the measured type of doping in 24 of 26 cases, and the site, shape or spin in 10 of 14, some of them measured on thicker crystals, and two hosts' ionisation energies missed by 3% on average. Before doubtful measurements were set aside those were 25 of 29, 10 of 15 and, for three hosts, 6%. No formation energy was checked against a measurement. In r²SCAN+rVV10, and mostly in Mo and W dichalcogenides, a cell about twice as large moved formation energies and levels by 0.02 eV on average (under 1% of the mean energy or gap), though a shallow carrier's can move by 0.2. In that functional VASP repeated 49 formation energies to 0.02 eV on average (0.7% of their mean size), and 99 levels to under 0.01 eV (0.3% of the gap). In 59 cases from across this kind, a search with three times the starts found an HSE06 state that was over 0.1 eV lower (4% of a typical gap) at 10 of 195 charges, by up to 0.85 eV, though at none in a Mo or W dichalcogenide.", "definitions": "A defect counts as named while its guests stay near their sites and no other atom leaves its own by most of a bond. Other defects of the same atoms, such as swaps, weren't searched in full. Charge transition levels are thermodynamic, between the lowest shapes and spins found at each charge, and include the weakly screened energy of charging a sheet in vacuum. Of the band gaps, only the screened hybrid's and G₀W₀'s have that energy too, so a level just beyond another method's edge (a negative depth) can be inside a free sheet's gap. The screened hybrid's depths can be a few tenths of an eV too large, as its gap is mostly wider than G₀W₀'s and lacks spin–orbit coupling. A substrate or a dielectric would narrow the gap, and make donors and acceptors shallower. A carrier spreads over the cell if its mean weight on the outer half of the atoms is over 60% of that on all. A charge that is only such a carrier isn't counted, and a method that doesn't hold a charge has no value for its levels. A defect that is positive at mid-gap acts as a donor, and one that is negative as an acceptor, while a neutral one may still be a deep trap. There two charges are given where a level lies within 0.1 eV, and a neutral defect's spread carrier counts as given up. The screening length is 2π times the in-plane polarisability. One-electron levels are Kohn–Sham eigenvalues above that method's valence band, aligned by the far atoms with no charge correction. They're among the ten bands on either side of the last filled one, less those that spread over the cell. Without spin or spin–orbit coupling each holds two electrons. HSE06's solid reservoirs have r²SCAN+rVV10's cells, which are scaled to its own minimum unless they hold layers, chains or molecules. In a limit that is rich in one of the host's elements, the monolayer sets the other's, and no further compound is considered. A method in which the monolayer is unstable against its elements has no such limits. Heights count from the bent sheet, and nearest atoms are in Å from the defect's middle, with z along the normal. Moments are Hirshfeld's. A small v is a vacancy.", "notes": ["O₂_Sb(0) is counted, in r²SCAN+rVV10 and the runs that start from it, with another shape. There: One O lies 0.48 Å inwards and 0.83 Å sideways from a site of Sb, with 2 Sb at 1.98 and 2.01 Å. From it, that site's other neighbours are 1 Sb at 3.55 Å. One O lies 0.28 Å beyond the sheet's outer plane of atoms, bridging two atoms, with 2 Sb at 1.96 and 1.98 Å. Around a taken site of Sb, Sb–Sb has closed from 4.07 to 3.46 Å. Of the host's atoms, these have drawn apart: Sb–Sb from 2.86 to 3.54 Å. The sheet bends by 0.5 Å across the cell.", "O₂_Sb(-1) bends or strains the whole cell, so its energy depends on the cell's size.", "At the charge +2, r²SCAN+rVV10 didn't hold a further hole at the defect.", "At the charge -2, r²SCAN+rVV10 didn't hold a further electron at the defect."], "host_values": {"lattice_constants_Å": {"HSE06": [4.08], "r²SCAN+rVV10": [4.071], "rev-vdW-DF2": [4.098]}, "bonds_in_HSE06_Å": {"Sb–Sb": [2.85]}, "band_gap_eV": {"HSE06": 1.8, "screened hybrid": 2.53, "r²SCAN+rVV10": 1.5, "rev-vdW-DF2": 1.22, "r²SCAN+rVV10 with spin–orbit coupling": 1.23, "G₀W₀ from r²SCAN, on HSE06's structure": 2.48}, "valence_band_from_the_vacuum_eV": {"HSE06": -5.24, "screened hybrid": -5.63, "r²SCAN+rVV10": -5.07, "rev-vdW-DF2": -4.96, "r²SCAN+rVV10 with spin–orbit coupling": -4.8}, "static_screening_length_in_r²SCAN+rVV10_Å": 31.1}, "formation_energy_when_neutral_eV": {"caution": "Some of these results are doubtful; see the notes after them.", "from O₂ gas and solid Sb (R-3m)": {"HSE06": -2.07, "r²SCAN+rVV10": -2.62, "rev-vdW-DF2": -2.67}, "with Sb from the monolayer itself": {"HSE06": -2.01, "r²SCAN+rVV10": -2.43, "rev-vdW-DF2": -2.47}, "notes_on_the_results": {"caution": ["The defect overlaps its images, so this value depends on the cell's size. In r²SCAN+rVV10 it moves by +0.15 eV from Γ to the zone's boundary. At the charge 0, r²SCAN+rVV10 has another shape or spin than HSE06, and rev-vdW-DF2 starts from that. The defect bends or strains the whole cell, so its energies depend on the cell's size, and a substrate would change them."]}}, "charge_with_the_Fermi_level_at_mid_gap": {"HSE06": "0", "screened hybrid": "0", "r²SCAN+rVV10": "0", "rev-vdW-DF2": "0"}, "charges_stable_within_the_gap": {"HSE06": [0, -1], "screened hybrid": [1, 0, -1]}, "charge_transition_levels": [{"transition": "(+1/0)", "caution": "Some of these results are doubtful; see the notes after them.", "from_the_vacuum_eV": {"HSE06": -5.27, "screened hybrid": -5.38, "r²SCAN+rVV10": -5.22, "rev-vdW-DF2": -5.05, "r²SCAN+rVV10 with spin–orbit coupling": -5.1}, "above_the_valence_band_eV": {"HSE06": -0.03, "screened hybrid": 0.25, "r²SCAN+rVV10": -0.15, "rev-vdW-DF2": -0.09, "r²SCAN+rVV10 with spin–orbit coupling": -0.3}, "below_the_conduction_band_eV": {"HSE06": 1.83, "screened hybrid": 2.28, "r²SCAN+rVV10": 1.65, "rev-vdW-DF2": 1.31, "r²SCAN+rVV10 with spin–orbit coupling": 1.53}, "notes_on_the_results": {"caution": ["The defect overlaps its images, so this value depends on the cell's size. In r²SCAN+rVV10 it moves by -0.14 eV from Γ to the zone's boundary. At the charge 0, r²SCAN+rVV10 has another shape or spin than HSE06, and rev-vdW-DF2 starts from that."]}}, {"transition": "(0/-1)", "caution": "Some of these results are doubtful; see the notes after them.", "from_the_vacuum_eV": {"HSE06": -3.85, "screened hybrid": -3.88, "r²SCAN+rVV10": -3.91, "rev-vdW-DF2": -4.03, "r²SCAN+rVV10 with spin–orbit coupling": -3.91}, "above_the_valence_band_eV": {"HSE06": 1.39, "screened hybrid": 1.75, "r²SCAN+rVV10": 1.16, "rev-vdW-DF2": 0.92, "r²SCAN+rVV10 with spin–orbit coupling": 0.89}, "below_the_conduction_band_eV": {"HSE06": 0.41, "screened hybrid": 0.77, "r²SCAN+rVV10": 0.34, "rev-vdW-DF2": 0.3, "r²SCAN+rVV10 with spin–orbit coupling": 0.34}, "notes_on_the_results": {"caution": ["At the charge 0, r²SCAN+rVV10 has another shape or spin than HSE06, and rev-vdW-DF2 starts from that."]}}], "agreement_of_the_methods": "HSE06, r²SCAN+rVV10 and rev-vdW-DF2 agree on the sign of the formation energy from the elements, and span 0.60 eV, or 22% of the largest. HSE06, screened hybrid, r²SCAN+rVV10 and rev-vdW-DF2 agree on its charge at mid-gap. From the vacuum, the 4 functionals' (+1/0) levels span 0.33 eV, or 18% of HSE06's gap. From the vacuum, the 4 functionals' (0/-1) levels span 0.18 eV, or 10% of HSE06's gap.", "states": [{"charge": 1, "method": "HSE06", "net_spin_μB": 0, "structure": "One O lies 0.02 Å beyond the sheet's outer plane of atoms, bridging two atoms, with 2 Sb at 1.95 and 1.98 Å. One O lies 1.33 Å inwards and 0.83 Å sideways from a site of Sb, with 2 Sb at 1.98 and 2.00 Å. From it, that site's other neighbours are 1 Sb at 3.89 Å. Around a taken site of Sb, Sb–Sb has closed from 4.08 to 3.46 Å. Of the host's atoms, these have drawn together: Sb–Sb from 4.08 to 3.04 Å. Of the host's atoms, these have drawn apart: Sb–Sb from 2.85 to 3.60 Å. The sheet bends by 0.3 Å across the cell.", "Bader_charges_e": ["O -1.27", "O -1.26"], "one_electron_levels_in_the_gap_eV": {"HSE06": ["0.68: empty, 98% on Sb"], "r²SCAN+rVV10 with spin–orbit coupling": ["0.24 (×2): empty"]}, "charge_correction_eV": 0.6, "nearest_atoms": ["O 1.77 0.21 -0.88", "O -1.03 -0.49 -0.68", "Sb 0.60 -1.23 -1.51", "Sb 3.15 0.28 0.54", "Sb -2.85 -1.13 -1.23", "Sb 3.51 2.89 -0.53", "Sb -0.33 3.33 -0.80", "Sb -2.86 -3.35 0.58", "Sb 1.18 -3.20 0.52", "Sb 5.37 -0.81 -0.96", "Sb -4.55 0.28 0.60", "Sb -2.64 3.91 0.77", "Sb -0.82 -4.57 -0.99", "Sb 1.49 3.82 1.25"], "next_states_found": [{"higher_by_eV": {"HSE06": 0.08}, "net_spin_μB": 0, "structure": "One Sb lies 0.80 Å inwards and 1.32 Å sideways from a site of Sb, with 2 O at 1.94 Å and 2 Sb at 2.98 Å. From it, that site's other neighbours are 1 Sb at 3.38 Å. One O lies 0.11 Å outwards and 0.69 Å sideways from a site of Sb, with 2 Sb at 1.94 and 2.05 Å. One O lies 0.11 Å outwards and 0.69 Å sideways from a site of Sb, with 2 Sb at 1.94 and 2.05 Å. From it, that site's other neighbours are 1 Sb at 3.82 Å. Those two sites are 2.85 Å apart. The sheet bends by 0.6 Å across the cell."}, {"higher_by_eV": {"HSE06": 0.08}, "net_spin_μB": 0, "structure": "One Sb lies 0.63 Å inwards and 1.02 Å sideways from a site of Sb, with 2 O at 1.93 and 1.95 Å and 2 Sb at 3.07 and 3.24 Å. From it, that site's other neighbours are 1 Sb at 3.58 Å. One O lies 0.93 Å sideways from a site of Sb, with 2 Sb at 1.95 and 2.02 Å. From it, that site's other neighbours are 1 Sb at 3.80 Å. One O lies 2.11 Å inwards and 1.12 Å sideways from a site of Sb, with 2 Sb at 1.93 and 2.00 Å. Those two sites are 2.85 Å apart. The sheet bends by 0.5 Å across the cell."}]}, {"charge": 0, "method": "HSE06", "net_spin_μB": 1, "structure": "One O lies 0.21 Å beyond the sheet's outer plane of atoms, bridging two atoms, with 2 Sb at 1.95 and 1.99 Å. One O lies 1.35 Å inwards and 0.89 Å sideways from a site of Sb, with 2 Sb at 1.98 and 2.00 Å. From it, that site's other neighbours are 1 Sb at 3.57 Å. Around a taken site of Sb, Sb–Sb has closed from 4.08 to 3.44 Å. Of the host's atoms, these have drawn apart: Sb–Sb from 2.85 to 3.59 Å. The sheet bends by 0.6 Å across the cell.", "largest_moments_μB": ["Sb 0.72"], "Bader_charges_e": ["O -1.27", "O -1.26"], "one_electron_levels_in_the_gap_eV": {"HSE06": ["1.36: down, empty, 95% on Sb, 5% on O"], "r²SCAN+rVV10 with spin–orbit coupling": ["0.63: empty"]}, "nearest_atoms": ["O 1.79 0.13 -1.38", "O -1.04 -0.48 -0.88", "Sb 0.53 -1.31 -1.77", "Sb 3.12 0.37 0.08", "Sb -2.88 -1.12 -1.34", "Sb 3.46 2.94 -1.07", "Sb -0.69 3.04 -1.34", "Sb -2.84 -3.20 0.61", "Sb 1.19 -3.10 0.39", "Sb 5.39 -0.78 -1.27", "Sb -4.59 0.36 0.45", "Sb -2.71 3.87 0.44", "Sb 1.27 3.84 0.52", "Sb -0.87 -4.56 -0.95"], "next_states_found": [{"higher_by_eV": {"HSE06": 0.03}, "net_spin_μB": 1, "structure": "One O lies 0.48 Å inwards and 0.86 Å sideways from a site of Sb, with 2 Sb at 1.97 and 2.00 Å. From it, that site's other neighbours are 1 Sb at 3.64 Å. One O lies 0.26 Å beyond the sheet's outer plane of atoms, bridging two atoms, with 2 Sb at 1.95 and 1.97 Å. Around a taken site of Sb, Sb–Sb has closed from 4.08 to 3.47 Å. Of the host's atoms, these have drawn apart: Sb–Sb from 2.85 to 3.57 Å. The sheet bends by 0.5 Å across the cell."}, {"higher_by_eV": {"HSE06": 0.14}, "net_spin_μB": 1, "structure": "One O lies 0.51 Å beyond the sheet's outer plane of atoms, bridging two atoms, with 2 Sb at 1.95 and 1.99 Å. One O lies 0.86 Å inwards and 0.65 Å sideways from a site of Sb, with 2 Sb at 1.99 and 2.01 Å. From it, that site's other neighbours are 1 Sb at 3.63 Å. Around a taken site of Sb, Sb–Sb has closed from 4.08 to 3.47 Å. Of the host's atoms, these have drawn apart: Sb–Sb from 2.85 to 3.46 Å. The sheet bends by 0.5 Å across the cell."}]}, {"charge": -1, "method": "HSE06", "net_spin_μB": 0, "structure": "One O lies 0.50 Å beyond the sheet's outer plane of atoms, bridging two atoms, with 2 Sb at 1.97 and 2.00 Å. One O lies 0.83 Å inwards and 0.88 Å sideways from a site of Sb, with 2 Sb at 2.00 Å. From it, that site's other neighbours are 1 Sb at 3.75 Å. Around a taken site of Sb, Sb–Sb has closed from 4.08 to 3.42 Å and Sb–Sb has closed from 4.08 to 3.45 Å. Of the host's atoms, these have drawn apart: Sb–Sb from 2.85 to 3.46 Å. The sheet bends by 0.6 Å across the cell.", "Bader_charges_e": ["O -1.27", "O -1.26"], "one_electron_levels_in_the_gap_eV": {"HSE06": ["0.69: filled, 94% on Sb, 6% on O"], "r²SCAN+rVV10 with spin–orbit coupling": ["0.35 (×2): filled"]}, "charge_correction_eV": 0.61, "nearest_atoms": ["O -1.03 0.69 1.76", "O 1.03 -0.69 0.43", "Sb -0.99 1.91 0.22", "Sb 2.80 -0.32 1.26", "Sb -0.51 -1.24 1.58", "Sb 2.97 2.05 -0.31", "Sb -3.13 3.39 1.38", "Sb 0.92 -4.33 1.30", "Sb 1.12 3.44 1.36", "Sb -2.67 -1.64 -0.38", "Sb 4.79 -1.49 -0.52", "Sb 2.89 -4.97 -0.62", "Sb -4.81 -0.46 1.17", "Sb -0.96 -5.12 -0.62"], "next_states_found": [{"higher_by_eV": {"HSE06": 0.01}, "net_spin_μB": 0, "structure": "One O lies 0.19 Å inwards and 1.04 Å sideways from a site of Sb, with 2 Sb at 1.97 and 2.00 Å. From it, that site's other neighbours are 1 Sb at 3.75 Å. One O lies 0.46 Å beyond the sheet's outer plane of atoms, bridging two atoms, with 2 Sb at 1.96 Å. Around a taken site of Sb, Sb–Sb has closed from 4.08 to 3.37 Å. Of the host's atoms, these have drawn apart: Sb–Sb from 2.85 to 3.53 Å. The sheet bends by 0.6 Å across the cell."}, {"higher_by_eV": {"HSE06": 0.14}, "net_spin_μB": 0, "structure": "One O lies 0.29 Å beyond the sheet's outer plane of atoms, bridging two atoms, with 2 Sb at 1.94 and 1.98 Å. One O lies 1.32 Å inwards and 0.88 Å sideways from a site of Sb, with 2 Sb at 1.98 and 2.00 Å. From it, that site's other neighbours are 1 Sb at 4.11 Å. Around a taken site of Sb, Sb–Sb has closed from 4.08 to 3.41 Å. Of the host's atoms, these have drawn apart: Sb–Sb from 2.85 to 3.59 Å. The sheet bends by 0.6 Å across the cell."}]}], "lowest_neutral_shapes_of_the_search": [{"method": "r²SCAN+rVV10, roughly, in the small cell", "above_the_lowest_eV": 0.0, "net_spin_μB": 1, "structure": "One O lies 0.68 Å inwards and 0.78 Å sideways from a site of Sb, with 2 Sb at 1.98 and 2.01 Å. From it, that site's other neighbours are 1 Sb at 3.42 Å. One O lies 0.14 Å beyond the sheet's outer plane of atoms, bridging two atoms, with 2 Sb at 1.96 and 1.98 Å. Around a taken site of Sb, Sb–Sb has closed from 4.07 to 3.50 Å. Of the host's atoms, these have drawn apart: Sb–Sb from 2.86 to 3.55 Å."}, {"method": "r²SCAN+rVV10, roughly, in the small cell", "above_the_lowest_eV": 0.0, "net_spin_μB": 1, "structure": "One O lies 0.41 Å beyond the sheet's outer plane of atoms, bridging two atoms, with 2 Sb at 1.97 and 2.00 Å. One O lies 0.65 Å inwards and 0.67 Å sideways from a site of Sb, with 2 Sb at 2.00 and 2.02 Å. From it, that site's other neighbours are 1 Sb at 3.63 Å. Around a taken site of Sb, Sb–Sb has closed from 4.07 to 3.45 Å and Sb–Sb has closed from 4.07 to 3.53 Å. Of the host's atoms, these have drawn apart: Sb–Sb from 2.86 to 3.44 Å. The sheet bends by 0.2 Å across the cell."}, {"method": "r²SCAN+rVV10, roughly, in the small cell", "above_the_lowest_eV": 0.02, "net_spin_μB": 1, "structure": "One O lies 0.80 Å from the sheet's middle plane, bridging two atoms, with 2 Sb at 1.95 and 2.00 Å. One O lies 1.14 Å inwards and 0.78 Å sideways from a site of Sb, with 2 Sb at 1.99 and 2.02 Å. From it, that site's other neighbours are 1 Sb at 3.37 Å. Around a taken site of Sb, Sb–Sb has closed from 4.07 to 3.40 Å. Of the host's atoms, these have drawn apart: Sb–Sb from 2.86 to 3.62 Å."}, {"method": "r²SCAN+rVV10, roughly, in the small cell", "above_the_lowest_eV": 0.26, "net_spin_μB": 1, "structure": "One O lies 0.57 Å inwards and 0.46 Å sideways from a site of Sb, with 2 Sb at 1.99 and 2.03 Å. From it, that site's other neighbours are 1 Sb at 3.41 Å. One O lies 0.43 Å beyond the sheet's outer plane of atoms, bridging two atoms, with 2 Sb at 1.98 Å. Around a taken site of Sb, Sb–Sb has closed from 4.07 to 3.43 Å. Of the host's atoms, these have drawn apart: Sb–Sb from 2.86 to 3.46 Å. The sheet bends by 0.2 Å across the cell."}], "run_times": ["r²SCAN+rVV10 single point in our DFT code (24 atoms): 11 s on 4 vCPUs (AMD EPYC).", "r²SCAN+rVV10 rough relaxations of the search, up to eight in turn, in our DFT code, 20 runs (25 atoms): 50 to 1,578 s each on 4 vCPUs (AMD EPYC 9755).", "relaxations with a learned potential, and not DFT (25 atoms): 3 s on one shared H100.", "r²SCAN+rVV10 single point in our DFT code, 5 runs (72 to 73 atoms): 57 to 175 s each on 16 vCPUs (AMD EPYC, AMD EPYC 9755, Intel Xeon).", "r²SCAN+rVV10 relaxation in our DFT code, 16 runs (73 atoms): 160 to 1,030 s each on 16 vCPUs (AMD EPYC 9755, AMD EPYC 9845, Intel Xeon 6975P-C).", "HSE06 single point in our DFT code (72 atoms): 11 s on one H200.", "HSE06 relaxation in our DFT code, 12 runs (73 atoms): 16 to 37 s each on one H100.", "HSE06 search for a lower electronic state in our DFT code, 5 runs (73 atoms): 41 to 47 s each on one H100.", "r²SCAN+rVV10 search for a lower electronic state in our DFT code, 6 runs (73 atoms): 314 to 479 s each on 16 vCPUs (AMD EPYC 9755, Intel Xeon 6975P-C).", "screened hybrid single point in our DFT code (72 atoms): 38 s on one H200.", "screened hybrid single point with a search for a lower electronic state in our DFT code, 3 runs (73 atoms): 55 to 118 s each on one H100.", "rev-vdW-DF2 single point in our DFT code (72 atoms): 94 s on 16 vCPUs (Intel Xeon).", "rev-vdW-DF2 relaxation with a search for a lower electronic state in our DFT code, 3 runs (73 atoms): 221 to 492 s each on 16 vCPUs (AMD EPYC 9755).", "r²SCAN+rVV10 spin–orbit single point in our DFT code (72 atoms): 11 s on one H200.", "r²SCAN+rVV10 spin–orbit single point with a search for a lower electronic state in our DFT code, 3 runs (73 atoms): 15 to 34 s each on one H100."]}